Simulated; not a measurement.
{"formula": "Nb6IrPt", "space_group": "Pm-3", "property": "Mössbauer parameters", "of": {"nucleus": "193Ir"}, "method": {"name": "r²SCAN", "program": "dft", "known_error": "In our tests its isomer shifts missed 7 measured ones by 0.12 mm/s on average, of a range of 2.5, but none was in an alloy."}, "notes": ["The parameters are for atoms at rest. They are calculated with harder PAW data than usual. Velocities are for the γ ray of 73 keV.", "The isomer shift is against Ir metal, from the density at the nucleus by a straight line that is fitted to the measured shifts of 7 sites. So few sites make the known error itself unsure, and five of them are complex ions, which we calculated in salts of our own choice.", "The values leave out spin–orbit coupling."], "values": {"sites": {"Ir": {"isomer_shift_mm_per_s": 1.67, "quadrupole_splitting_mm_per_s": 0}}}, "structure": {"cell": {"a": 5.159}, "sites": [["Nb", "6f", 0.2484, 0, 0.5], ["Ir", "1a", 0, 0, 0], ["Pt", "1b", 0.5, 0.5, 0.5]], "relaxed_in": "r²SCAN", "starting_structure": "a calculated one from the Open Quantum Materials Database"}, "ground_state": {"method": "r²SCAN", "program": "dft", "energy_above_hull_meV_per_atom": 0, "magnetic_order": "none"}, "notes_on_the_results": {"notes": ["By Löwdin's projections, Ir's d orbitals hold 7.79 electrons. These counts move charge from anions to cations, so they compare only between sites with like neighbours, and to about 0.03 electron."]}, "run_times": {"this_property": ["r²SCAN single point with electric field gradients (8 atoms, 2,662 k-points, 800 eV cutoff): 18 s on 16 vCPUs (AMD EPYC).", "r²SCAN single point with electric field gradients (8 atoms, 1,372 k-points, 800 eV cutoff): 41 s on 4 vCPUs (AMD EPYC).", "r²SCAN single point (8 atoms, 686 k-points): 13 s on 4 vCPUs (AMD EPYC).", "Together these used 8.4 vCPU-minutes."]}}